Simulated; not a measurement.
{"material": "amorphous Ti₇₆La₂₄ oxide", "nominal_atomic_percent": {"La": 8.33, "O": 65.28, "Ti": 26.39}, "how_its_cells_were_made": "The learned potential PET-MAD-S 1.6 cooled 6 melts of about 98 atoms (starting temperature 3200 to 3800 K) at 71 to 83 K/ps, with its pressure corrected to DFT's, to 45% of their starting temperature, and then to 300 K in a few ps. VASP, in r²SCAN+rVV10 without spin, then relaxed each glass's atoms and volume at 0 K. Springs kept the hot anions from pairing. So fast a quench leaves more disorder than a real glass has, and the composition may really crystallise or unmix.", "cell": "Number 5 of 6. One cell's values scatter about the glass's.", "atoms_in_the_cell": {"La": 8, "O": 64, "Ti": 26}, "structure": {"method": "A learned potential's quench, last relaxed in r²SCAN+rVV10 by our DFT code.", "cubic_cell_side_angstrom": 10.632, "positions_angstrom": {"La": [[6.04, 0.95, 3.36], [2.87, 3.43, 7.68], [3.1, 6.61, 10.35], [3.02, 10.48, 9.28], [8.61, 9.37, 0.79], [2.95, 5.72, 3.86], [2.35, 3.0, 1.06], [6.64, 7.06, 4.0]], "O": [[5.41, 6.53, 9.75], [6.11, 1.4, 8.35], [1.54, 2.06, 5.98], [10.59, 9.65, 2.41], [7.73, 7.89, 5.9], [0.51, 6.13, 3.46], [10.56, 4.15, 5.13], [8.1, 2.78, 8.85], [9.31, 7.39, 2.16], [5.28, 5.1, 3.71], [7.49, 5.39, 8.51], [9.2, 0.91, 10.11], [10.39, 10.39, 5.46], [9.62, 2.07, 4.32], [7.5, 10.56, 6.82], [6.88, 3.25, 3.63], [3.72, 10.3, 2.85], [8.26, 10.0, 4.15], [4.06, 2.21, 10.0], [4.68, 8.87, 10.52], [4.02, 7.32, 5.44], [7.2, 10.0, 9.54], [9.12, 3.69, 2.29], [1.98, 4.53, 9.73], [6.3, 9.51, 2.06], [6.14, 4.26, 0.19], [6.27, 7.5, 7.67], [0.68, 5.46, 1.09], [6.77, 6.18, 1.71], [3.76, 5.08, 1.52], [10.44, 3.02, 0.16], [2.54, 8.7, 1.1], [8.74, 0.93, 2.14], [3.68, 1.13, 7.3], [5.23, 3.91, 8.31], [1.0, 10.01, 8.0], [9.2, 5.89, 6.81], [0.08, 6.54, 9.07], [9.33, 8.61, 7.7], [2.59, 9.17, 6.14], [4.47, 7.69, 2.99], [1.06, 1.03, 3.35], [1.93, 3.62, 3.31], [6.95, 1.97, 0.54], [2.26, 8.03, 8.62], [4.96, 9.63, 8.05], [10.31, 3.93, 8.3], [3.82, 4.05, 5.55], [10.05, 7.89, 4.97], [0.01, 9.0, 10.34], [5.63, 1.96, 5.55], [2.04, 0.67, 0.76], [8.68, 5.55, 4.04], [5.07, 10.03, 5.14], [1.36, 1.77, 8.69], [7.91, 3.52, 6.02], [1.93, 8.5, 3.66], [1.46, 6.36, 6.08], [7.74, 7.6, 9.78], [6.11, 5.43, 6.13], [4.67, 2.68, 2.2], [9.64, 1.23, 7.55], [8.96, 5.32, 0.22], [3.66, 6.0, 7.81]], "Ti": [[5.24, 0.52, 6.75], [0.59, 0.65, 6.84], [0.3, 8.39, 8.78], [9.68, 5.56, 2.01], [10.33, 5.95, 5.33], [1.88, 10.09, 2.06], [4.59, 9.0, 1.79], [8.12, 7.17, 7.72], [7.85, 0.77, 8.49], [3.58, 9.0, 4.66], [9.86, 0.38, 3.64], [5.37, 4.29, 1.97], [0.9, 2.63, 4.38], [8.52, 4.11, 7.61], [7.12, 5.93, 10.61], [5.97, 8.61, 9.2], [5.49, 5.71, 7.89], [8.68, 2.25, 0.91], [8.66, 9.44, 5.87], [5.58, 3.88, 5.23], [2.73, 7.4, 6.85], [0.16, 7.96, 3.37], [5.74, 2.7, 9.71], [10.31, 2.19, 9.13], [8.56, 3.68, 4.2], [0.13, 5.0, 9.96]]}}, "density": {"method": "The volume that VASP's r²SCAN+rVV10 gave after the learned potential's quench.", "known_error": "It was 4% from the measured density (root mean square) in 45 oxide glasses and dense films.", "g_per_cm3": 4.67}, "thermal_conductivity": {"method": "Calculated by the harmonic theory of Allen and Feldman, in r²SCAN+rVV10 without spin, by our plane-wave PAW DFT code. That relaxed the cell's atoms again at its volume, to 0.003 eV/Å, and found its force constants by perturbation theory, at 500 eV and Γ. They were interpolated to 4×4×4 wavevectors, with the long-ranged forces of the Born charges. A mode's diffusivity sums its couplings to the others by the heat flux, and we gave that sum's delta function a Gaussian's standard deviation of 1.2 meV, which is four spacings of the lower half of the modes. The modes have Bose–Einstein statistics, and the structure is frozen at every temperature. Anharmonicity, the long free paths of sound waves, any electrons' heat and a film's interfaces are left out.", "known_error": "It usually reads low, and it failed its check on films. For about 55 bulk oxide glasses at room temperature, it gave a median 0.8 of the measured value, and 0.65 to 1.1 for eight in ten. About a quarter of those were measured as diffusivities, which we multiplied by our own heat capacities. For 19 oxide and nitride films the median was 0.8 too, but that range was 0.5 to 1.6, and it predicted the changes between one laboratory's films no better than assuming none. In–Zn and In–Ga–Zn oxides read 0.45 to 0.75, and no oxide of Hf or Zr could be checked. Other temperatures are nearly unchecked, and the cold values can be much lower still, as Si₃N₄'s was at 100 K.", "at_300_k_w_per_m_k": 0.979, "along_x_y_and_z_at_300_k_w_per_m_k": [0.878, 1.04, 1.02], "by_temperature_w_per_m_k": {"100 K": 0.437, "150 K": 0.641, "200 K": 0.792, "250 K": 0.901, "300 K": 0.979, "400 K": 1.08, "500 K": 1.13, "600 K": 1.17}}, "dielectric_response": {"method": "Perturbation theory in r²SCAN+rVV10 by our DFT code, on a shifted 2×2×2 mesh, with the ions' part from the harmonic modes at Γ. One soft mode can dominate that part in a cell.", "known_error": "These weren't themselves checked against measurements. In 356 oxide cells both constants were a median 2% above those of a method in VASP, whose static constant erred by about 25% against measured oxides. That one was 1.6 to 1.8 times too high for five of nine films with much La or Zr, and only 0.4 to 0.6 of the four highest measured constants, those of Nb₂O₅, SrTa₂O₆, LaLuO₃ and a bismuth borate.", "electronic_dielectric_constant": 5.08, "static_dielectric_constant": 29.9, "mean_born_charges_e": {"La": 4.55, "O": -2.58, "Ti": 4.96}}, "run_times": ["r²SCAN+rVV10 relaxation, perturbation theory with a field and Allen–Feldman sums in our DFT code (98 atoms): 561 s on 16 vCPUs (AMD EPYC)."]}